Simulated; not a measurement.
{"formula": "Mn6ZnGeN2", "space_group": "P4/mmm", "property": "magnetic moments under pressure", "method": {"name": "r²SCAN, from cells of slightly less and more volume with the shape and atoms relaxed, at 0 K", "program": "dft", "known_error": "In our tests of r²SCAN on three strongly magnetic metals, the net moment's fall with pressure was within 12% of the measured one in two of them, but three times too small in YFe₂, and in 29 crystals whose d ln m/d ln V was 1 or more, another meta-GGA found no magnetic order in half, and typically differed by a factor of two in the rest."}, "notes": ["r²SCAN can give V, Cr or Mn moments that are too large, or that the real metal lacks, and may then make it far too soft. In one test, on ten metals in which a third or more of the atoms were of those elements and had at least 1 μB, three bulk moduli were 24 to 43% below the measured ones, and the rest within 18%.", "The remaining notes are on the crystal's structure and ground state.", "r²SCAN can give a metal moments that are too large, or that the real one lacks, and can choose the wrong order.", "r²SCAN's large moments on Mn made several metals' volumes over 5% too large in our tests."], "caution": "The crystal's structure or ground state is in some doubt; see the notes after the results.", "values": {"log_moment_slope_with_log_volume": 0.77, "hydrostatic_bulk_modulus_GPa": 109}, "structure": {"cell": {"a": 4.021, "c": 7.786}, "sites": [["Mn", "1a", 0, 0, 0], ["Mn", "1b", 0, 0, 0.5], ["Mn", "4i", 0, 0.5, 0.2522], ["Zn", "1c", 0.5, 0.5, 0], ["Ge", "1d", 0.5, 0.5, 0.5], ["N", "2g", 0, 0, 0.248]], "relaxed_in": "r²SCAN", "starting_structure": "a calculated one, made by putting other elements into a structure from the Materials Project or the Crystallography Open Database and relaxing it with the learned potential PET-OMat"}, "ground_state": {"method": "r²SCAN", "program": "dft", "energy_above_hull_meV_per_atom": 0, "magnetic_order": "ferrimagnetic"}, "notes_on_the_results": {"notes": ["With 2% less and more volume (steps of 0.02 in ln V), and the shape and atoms relaxed, in the same magnetic order, the pressure changes by +2.30 and −2.08 GPa, which is a bulk modulus of 109 GPa. Each 1% of volume changes a by 0.34% and c by 0.31%.", "The integral of the spin density's size, which is 2.28 μB per atom, changes by −1.57% when squeezed and by +1.52% when stretched, so d ln m/d ln V is 0.77. The net moment changes by +0.005 and −0.011 μB per formula unit.", "The remaining notes are on the crystal's structure and ground state.", "A non-collinear magnetic order, of which none was calculated, is likely to be lower.", "In its magnetic order, a distortion strains the crystal by up to 0.7% and shifts atoms by up to 0.09 Å, which is averaged out in the structure that is given."]}, "run_times": {"this_property": ["r²SCAN relaxation in a fixed cell, 6 runs (10 atoms, 700 k-points, spin-polarised): from 23 s (2 steps) to 37 s (4 steps) on 16 vCPUs (AMD EPYC), summing to 2.9 min."]}}